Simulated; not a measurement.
{"formula": "Hf3Zr3CuSb2", "space_group": "P-62m", "property": "optical response and colour of a metal", "method": {"name": "r²SCAN", "program": "dft", "known_error": "In our tests on 21 metals, its reflectance near 633 nm missed the measured one by 4 percentage points in the median, but by 19 to 28 in copper, TiN and AuAl₂, and in an earlier test by 38 in VN."}, "notes": ["The spectrum is that of independent particles, without local fields or spin–orbit coupling. The free electrons' damping isn't calculated, but taken as 0.1 eV. The transitions between bands are smeared by 0.1 eV, and their lifetimes, which would smooth peaks and dips, are left out.", "A reflectance is a flat surface's at normal incidence, and the colour is that of its mirror reflection in daylight. They and ε are means over polarisations. The film is free-standing and has that mean ε, and the sunlight is AM1.5G. The sphere is far smaller than the wavelength, and a value for a range is a mean over photon energy. The dip is the lowest clear local minimum from 390 to 750 nm, and its place is only rough.", "The lowest plasmon is taken as the first energy at which ε₁ rises through zero with an ε₂ under 2, or under 5 if that zero is sharp. The strongest peak of energy loss can lie far higher. Over 8 eV ε₁ often grazes zero, so the plasmon can be many eV wide, and another zero could have counted. Its energy hasn't been tested against measurement."], "structure": {"cell": {"a": 7.658, "c": 3.752}, "sites": [["Hf", "3f", 0.2391, 0, 0], ["Zr", "3g", 0.5974, 0, 0.5], ["Cu", "1b", 0, 0, 0.5], ["Sb", "2c", "1/3", "2/3", 0]], "relaxed_in": "r²SCAN", "starting_structure": "a calculated one from the Open Quantum Materials Database"}, "values": {"unscreened_plasma_energy_of_free_electrons_eV": 2.97, "least_unscreened_plasma_energy_over_polarisations_eV": 1.5, "polarisation_of_plasmon_and_onset": "along c", "lowest_plasmon_eV": 17.51, "interband_onset_eV": null, "reflectance_percent": {"450 nm": 45, "550 nm": 51, "633 nm": 48, "650 nm": 49}, "permittivity_at_633_nm": {"ε1": 5.0, "ε2": 18}, "dip_in_reflectance": {"wavelength_nm": 630, "reflectance_percent": 48}, "interband_ε2": {"0.5 eV": 32, "0.75 eV": 29, "1 eV": 25, "1.25 eV": 28, "1.5 eV": 25, "2 eV": 18, "3 eV": 13, "5 eV": 8.9}, "colour_CIELAB": {"L*": 76, "a*": -5, "b*": 4, "C*": 6}, "sunlight_absorbed_by_an_opaque_piece_percent": 47, "daylight_through_a_10_nm_film_percent": 23, "width_of_hyperbolic_range_eV": 0.0, "absorption_of_a_small_sphere_in_water_um2_per_um3": {"400 to 700 nm": 15, "700 to 1350 nm": 4.9}, "mean_interband_ε2_from_800_to_2500_nm": 27}, "ground_state": {"method": "r²SCAN", "program": "dft", "energy_above_hull_meV_per_atom": 0, "magnetic_order": "none"}, "notes_on_the_results": {"notes": ["The free electrons' plasma energy is 2.97 eV (1.5 across c and 4.7 along c). The plasmon is given for light polarised along c, where the crystal conducts best. That polarisation's ε₁ first rises through zero at 0.98 eV, but with an ε₂ of 21 that is too damped to count as a plasmon. The lowest zero that is sharp, or has little loss, is the plasmon at 17.51 eV.", "For light polarised along c, the ε₂ of the transitions between bands is already over 1 at 0.3 eV, the lowest energy that is looked at, so no onset is given. A clear window, in which it stays under 1 just above the plasmon, is looked for only where the plasmon lies under 5 eV.", "At 633 nm, depending on the polarisation, it reflects 47% across c and 50% along c, a contrast of 3 points.", "The absorption of a small sphere of it in water has no strong, clear peak between 0.5 and 5 eV, but rises to 56 μm² per μm³ by 5 eV. The sphere's plasmon needs ε₁ near −3.5 and a small ε₂.", "From 0.3 eV, the lowest energy that is looked at, to 0.97 eV, ε₁ is negative for one polarisation and positive for another, and that is the widest of several such stretches. But to count as hyperbolic it has to be larger in size than ε₂ in both, and no such range is 0.05 eV wide. Within that stretch it comes nearest at 0.64 eV, where ε is 22 + 36i across c and −24 + 21i along c."]}, "run_times": {"this_property": ["r²SCAN single point with independent-particle optics (9 atoms, 432 k-points, 168 bands, k·p interpolation between the k-points): 1.9 min on 4 vCPUs (AMD EPYC)."]}}